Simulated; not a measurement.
{"formula": "La2Ag3Zn4Al", "space_group": "P-4m2", "property": "Bader charges", "method": {"name": "r²SCAN, with Bader's analysis of the density", "program": "our DFT code", "known_error": "In our tests on over 100 crystals, our DFT code's and VASP's mean charges of an element differed by 0.01 e in the median, and by about 0.3 e at most, in perchlorates, where our DFT code's match a calculation with all the electrons."}, "notes": ["Sites are numbered by element in the order of the structure's list, and are given only where an element's atoms differ by 0.05 e or more.", "A Bader charge is not an oxidation state: in a salt it's usually smaller, and in an alloy it also counts how the atoms share the space.", "Our own script averages the atoms' charges, and gives any maximum of the density on a bond between two like atoms of a non-metal or metalloid to those atoms.", "Electrons between the atoms, as in an electride, count as an atom's unless the density has a maximum there."], "values": {"mean_charges_e": {"La": 1.55, "Ag": -0.78, "Zn": -0.32, "Al": 0.54}, "charges_of_unlike_sites_e": {"Ag1": -0.7, "Ag2": -0.83, "Zn1": -0.02, "Zn2": -0.02, "Zn3": -0.62}, "mean_basin_volumes_Å3": {"La": 23.6, "Ag": 23.3, "Zn": 18.6, "Al": 16.1}}, "structure": {"cell": {"a": 4.336, "c": 11.051}, "sites": [["La", "2g", 0, 0.5, 0.2475], ["Ag", "1a", 0, 0, 0], ["Ag", "2g", 0, 0.5, 0.6338], ["Zn", "1c", 0.5, 0.5, 0.5], ["Zn", "1d", 0, 0, 0.5], ["Zn", "2g", 0, 0.5, 0.8684], ["Al", "1b", 0.5, 0.5, 0]], "relaxed_in": "r²SCAN", "starting_structure": "a calculated one from the Alexandria database"}, "ground_state": {"method": "r²SCAN", "program": "our DFT code", "energy_above_hull_meV_per_atom": 61, "magnetic_order": "none"}, "run_times": {"this_property": ["Our DFT code, r²SCAN single point with Bader charges (10 atoms, 432 k-points): 52 s on 4 vCPUs (AMD EPYC)."]}}